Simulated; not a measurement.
{"material": "amorphous Si₅₁B₂₅Zn₂₄ oxide", "nominal_atomic_percent": {"B": 9.49, "O": 62.05, "Si": 19.35, "Zn": 9.11}, "how_its_cells_were_made": "The learned potential PET-MAD-S 1.6 cooled 6 melts of about 101 atoms (starting temperature 4100 to 4400 K) at 110 to 120 K/ps, with its pressure corrected to DFT's, to 45% of their starting temperature, and then to 300 K in a few ps. VASP, in r²SCAN+rVV10 without spin, then relaxed each glass's atoms and volume at 0 K. Springs kept the hot anions from pairing. So fast a quench leaves more disorder than a real glass has, and the composition may really crystallise or unmix.", "caution": "Some of these results are doubtful; see the notes after them.", "cells": 6, "density": {"method": "The volume that VASP's r²SCAN+rVV10 gave after the learned potential's quench.", "known_error": "It was 4% from the measured density (root mean square) in 45 oxide glasses and dense films.", "caution": "Some of these results are doubtful; see the notes after them.", "g_per_cm3": 2.69, "notes_on_the_results": {"caution": ["In cell 4, 9.5% of the volume lies over 2.2 Å from any atom, where another cell of this glass has 1%. Such holes can put the density, the conductivity and the dielectric constants far under a dense film's."]}}, "thermal_conductivity": {"method": "Calculated by the harmonic theory of Allen and Feldman, in r²SCAN+rVV10 without spin, by our plane-wave PAW DFT code. That relaxed each cell's atoms again at its volume, to 0.003 eV/Å, and found its force constants by perturbation theory, at 500 eV and Γ. They were interpolated to 4×4×4 wavevectors, with the long-ranged forces of the Born charges. A mode's diffusivity sums its couplings to the others by the heat flux, and we gave that sum's delta function a Gaussian's standard deviation of 1.4 to 1.5 meV, which is four spacings of the lower half of the modes. The modes have Bose–Einstein statistics, and the structure is frozen at every temperature. Anharmonicity, the long free paths of sound waves, any electrons' heat and a film's interfaces are left out.", "known_error": "It usually reads low, and it failed its check on films. For about 55 bulk oxide glasses at room temperature, it gave a median 0.8 of the measured value, and 0.65 to 1.1 for eight in ten. About a quarter of those were measured as diffusivities, which we multiplied by our own heat capacities. For 19 oxide and nitride films the median was 0.8 too, but that range was 0.5 to 1.6, and it predicted the changes between one laboratory's films no better than assuming none. In–Zn and In–Ga–Zn oxides read 0.45 to 0.75, and no oxide of Hf or Zr could be checked. Other temperatures are nearly unchecked, and the cold values can be much lower still, as Si₃N₄'s was at 100 K.", "numerical_tests": "In tests on three to fourteen oxide cells each, other k-points, a higher cutoff or HSE06 moved the value at 300 K by under 2%. Twice the atoms moved Al₂O₃'s by 2%, and SiO₂'s by −1 ± 8%. VASP's force constants, with our own sum, agreed within 3% in two cells.", "cautions": ["Some of these results are doubtful; see the notes after them."], "at_300_k_w_per_m_k": 0.669, "its_standard_error_over_the_cells": 0.02, "by_cell_at_300_k_w_per_m_k": {"1": 0.708, "2": 0.633, "3": 0.702, "4": 0.634, "5": 0.631, "6": 0.705}, "thermal_diffusivity_at_300_k_mm2_per_s": 0.367, "by_temperature_w_per_m_k": {"100 K": 0.374, "150 K": 0.489, "200 K": 0.568, "250 K": 0.626, "300 K": 0.669, "400 K": 0.73, "500 K": 0.769, "600 K": 0.796}, "notes_on_the_results": {"cautions": ["In cell 4, some interpolated modes away from Γ are imaginary, and are left out."]}}, "minimum_thermal_conductivity": {"method": "Cahill and Pohl's formula, for comparison, with the speeds of sound from Voigt's averages of VASP's r²SCAN+rVV10 elastic constants. For those a learned potential proposed how the ions follow a strain.", "known_error": "For about 75 oxides and nitrides, the value at 300 K was a median 1.0 times the measured one, and 0.7 to 1.6 for eight in ten. Such cells' Young's moduli average about a fifth under the measured ones, so the speeds are probably a tenth low.", "longitudinal_and_transverse_speeds_km_per_s": [4.71, 2.72], "at_300_k_w_per_m_k": 0.89, "at_high_temperature_w_per_m_k": 0.97}, "thermodynamics": {"method": "Our harmonic sums over the same r²SCAN+rVV10 modes of our DFT code, at constant volume.", "known_error": "They weren't checked against measurements. They leave out anharmonicity, expansion, the glass transition and the configurational entropy.", "heat_capacity_j_per_g_k": {"100 K": 0.281, "150 K": 0.408, "200 K": 0.515, "250 K": 0.604, "300 K": 0.679, "400 K": 0.795, "500 K": 0.876, "600 K": 0.932}, "vibrational_entropy_at_300_k_j_per_k_and_mole_of_atoms": 16.2, "zero_point_energy_mev_per_atom": 102.0}, "vibrations": {"method": "Our sums over the same harmonic r²SCAN+rVV10 modes and Allen–Feldman diffusivities of our DFT code, with the cells pooled. A participation ratio is 1 where all atoms share a mode's energy equally.", "known_error": "They weren't checked against measurements. In four cells of various glasses, VASP's wavenumbers agreed within about 5 cm⁻¹ (root mean square). So small a cell describes the lowest band poorly, and overstates a localised mode's participation ratio.", "columns": ["per cent of the modes", "their mean diffusivity in mm²/s", "per cent of the conductivity at 300 K", "their mean participation ratio at Γ", "per cent of the infrared intensity at Γ, by the Born charges of every cell"], "by_wavenumber_per_cm": {"0 to 100": [9.6, 0.617, 26.4, 0.29, 0.4], "100 to 200": [13.6, 0.485, 28.4, 0.37, 1.1], "200 to 300": [10.7, 0.373, 15.9, 0.4, 1.3], "300 to 400": [10.6, 0.311, 11.8, 0.42, 3.0], "400 to 500": [9.8, 0.249, 7.5, 0.37, 6.1], "500 to 600": [6.9, 0.194, 3.5, 0.28, 4.8], "600 to 700": [6.8, 0.17, 2.4, 0.21, 4.1], "700 to 800": [5.6, 0.186, 1.8, 0.24, 3.7], "800 to 900": [3.9, 0.097, 0.5, 0.16, 4.7], "900 to 1000": [4.6, 0.087, 0.4, 0.1, 10.7], "1000 to 1100": [5.6, 0.13, 0.5, 0.13, 18.3], "1100 to 1200": [5.4, 0.176, 0.5, 0.13, 15.7], "1200 to 1300": [2.2, 0.121, 0.1, 0.07, 6.5], "1300 to 1400": [2.5, 0.168, 0.1, 0.07, 10.8], "1400 to 1500": [1.9, 0.192, 0.1, 0.06, 7.1], "1500 to 1600": [0.3, 0.064, 0.0, 0.03, 1.4], "2000 to 2100": [0.1, 0.022, 0.0, 0.02, 0.3]}}, "dielectric_response": {"method": "Perturbation theory in r²SCAN+rVV10 by our DFT code, on a shifted 2×2×2 mesh, with the ions' part from the harmonic modes at Γ. One soft mode can dominate that part in a cell, so these are medians over every cell.", "known_error": "These weren't themselves checked against measurements. In 356 oxide cells both constants were a median 2% above those of a method in VASP, whose static constant erred by about 25% against measured oxides. That one was 1.6 to 1.8 times too high for five of nine films with much La or Zr, and only 0.4 to 0.6 of the four highest measured constants, those of Nb₂O₅, SrTa₂O₆, LaLuO₃ and a bismuth borate.", "electronic_dielectric_constant": 2.4, "static_dielectric_constant": 5.25, "mean_born_charges_e": {"B": 2.2, "O": -1.63, "Si": 3.24, "Zn": 1.96}}, "notes_on_the_results": {"caution": ["In these cells, as last relaxed in r²SCAN+rVV10 by our DFT code, boron has only two neighbours within 2 Å at 1 of 58 sites. The learned potential's fast quench often leaves such atoms, which a real glass needn't have. In r²SCAN+rVV10, cells with them typically have a harmonic mode at 1,800 to 2,100 cm⁻¹, which cells without them lack."]}, "run_times": ["r²SCAN+rVV10 relaxation, perturbation theory with a field and Allen–Feldman sums in our DFT code, 6 runs (98 to 105 atoms): 356 to 769 s each on 16 vCPUs (AMD EPYC)."]}